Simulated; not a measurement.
{"formula": "YIn", "space_group": "Pnma", "property": "relaxed structure and formation energy", "method": {"name": "r²SCAN", "program": "dft", "known_error": "On alloys and other crystals with few anions or none in our tests, it missed measured formation enthalpies by 0.05 eV per atom and volumes by 1.5% on average. Its competing phases and elements may have used any of our builds. Put on one zero, their energies agreed within 0.13 meV per atom in nine of ten, but about one magnetic run in fifty ended in another state."}, "notes": ["DFT took every step of the relaxation. No distortion of lower symmetry was looked for, except any that an order of spins or orbitals brings, so the crystal may be unstable against one.", "The hull is built from a list of measured and predicted phases of these elements, in the same method. Most of those were relaxed by a learned potential and then loosely by DFT, which in a few left the potential's cell as it was.", "In our tests the cohesive energies of 22 transition metals missed by 0.4 eV per atom on average, and a compound carries its elements' errors in proportion.", "The states at the Fermi level are averaged over about 0.1 eV.", "The formation energy is relative to hcp Y (ferromagnetic in r²SCAN, unlike the real metal; the moments lower that metal by about 40 meV per Y atom) and tetragonal In."], "caution": "Some of these results are doubtful; see the notes after them.", "values": {"formation_energy_eV_per_atom": -0.584, "energy_above_hull_meV_per_atom": 37, "cohesive_energy_eV_per_atom": 3.84, "band_gap_eV": 0.0, "states_at_fermi_level_per_eV_per_atom": 0.53, "unenhanced_sommerfeld_coefficient_mJ_per_K2_per_mol_of_atoms": 1.25, "density_g_per_cm3": 6.26, "volume_Å3_per_atom": 27.02, "magnetic_order": "none", "dimensions_of_bonding": 3, "is_polar": false, "nearest_neighbours_Å": {"Y–In": 3.11}, "neighbours": {"Y": "7 In at 3.11 to 3.47 Å and 4 Y (2 at 3.52 and 2 at 3.74 Å)", "In": "7 Y at 3.11 to 3.47 Å and 2 In at 3.18 Å"}, "lowest_mixture_of_other_formulas": [{"formula": "Y3In2", "space_group": "I4/mcm", "share_of_atoms": 0.556, "formation_energy_eV_per_atom": -0.592, "structure_is_by_analogy": true}, {"formula": "Y3In5", "space_group": "Pnma", "share_of_atoms": 0.444, "formation_energy_eV_per_atom": -0.621, "structure_is_from": "the Materials Project"}], "energy_above_that_mixture_meV_per_atom": 21, "lower_form_from_a_second_start": {"space_group": "Pnma", "cell": {"a": 8.368, "b": 4.392, "c": 6.139}, "sites": [["Y", "4c", 0.1782, 0.25, 0.1257], ["In", "4c", 0.0433, 0.25, 0.6408]]}}, "measured": ["Measured on YIn (Pm-3m): volume 27.65 Å³/atom (diffraction)."], "structure": {"cell": {"a": 6.829, "b": 4.946, "c": 6.401}, "sites": [["Y", "4c", 0.1375, 0.25, 0.1301], ["In", "4c", 0.0861, 0.25, 0.6259]], "relaxed_in": "r²SCAN", "before_relaxation": {"source": "a calculated one from the Alexandria database", "space_group": "Pnma", "cell": {"a": 6.73, "b": 5.03, "c": 6.425}, "sites": [["Y", "4c", 0.1357, 0.25, 0.1309], ["In", "4c", 0.089, 0.25, 0.6285]]}}, "notes_on_the_results": {"notes": ["Started from a learned potential's guess instead, DFT relaxes the crystal into another form, with space group Pnma and 28.20 Å³ per atom, which is 29 meV per atom lower. That form is ferromagnetic, with moments of up to 0.09 μB within atomic spheres.", "Neighbours in that form: Y has 7 In at 3.18 to 3.47 Å and 6 Y (4 at 3.96 and 2 at 4.01 Å). In has 2 In at 2.89 Å (99° apart) and 7 Y at 3.18 to 3.47 Å.", "The other values and the later notes are of the crystal, and not of that form.", "The crystal lies 37 meV per atom above another structure of this formula, one built by analogy with a form of YAl, in space group Cmcm. That structure has a formation energy of −0.621 eV per atom and 28.3 Å³ per atom, and is listed with 4 atoms in its primitive cell. On its own mesh of k-points, that structure's gap is zero in r²SCAN.", "Another structure of this formula, a measured one (COD 1539397) in space group Pm-3m, lies 20 meV per atom below the crystal.", "No lower state came from starting with parallel or opposed spins. The first, coarse run had moments, which died in the relaxation."]}, "run_times": {"relaxation_and_ground_state": ["The learned potential PET-MAD, first guess at the structure, which DFT may not use (8 atoms): 10 s on 4 vCPUs (Intel Xeon).", "r²SCAN single point, 19 runs (8 atoms): from 6 s (144 k-points, light settings) to 36 s (160 k-points, spin-polarised, light settings) on 4 vCPUs, summing to 5.9 min.", "r²SCAN single point, 5 runs (spin-polarised): from 14 s (16 atoms, 72 k-points, light settings) to 28 s (8 atoms, 384 k-points) on 16 vCPUs (Intel Xeon), summing to 96 s.", "r²SCAN relaxation, 5 runs (8 atoms): from 4 s (180 k-points, 4 steps) to 29 s (180 k-points, spin-polarised, 6 steps) on 16 vCPUs, summing to 89 s.", "r²SCAN single point with band energies (8 atoms, 210 k-points, bands at 206 k-points): 14 s on 16 vCPUs (Intel Xeon).", "Together these used 77 vCPU-minutes."]}}